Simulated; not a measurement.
{"formula": "TlCaIn2Br5", "space_group": "Cmc2_1", "property": "Bader charges", "method": {"name": "r²SCAN+rVV10, with Bader's analysis of the density", "program": "our DFT code", "known_error": "In our tests on over 100 crystals, our DFT code's and VASP's mean charges of an element differed by 0.01 e in the median, and by about 0.3 e at most, in perchlorates, where our DFT code's match a calculation with all the electrons."}, "notes": ["Sites are numbered by element in the order of the structure's list, and are given only where an element's atoms differ by 0.05 e or more.", "A Bader charge is not an oxidation state: in a salt it's usually smaller, and in an alloy it also counts how the atoms share the space.", "Our own script averages the atoms' charges, and gives any maximum of the density on a bond between two like atoms of a non-metal or metalloid to those atoms.", "The values leave out spin–orbit coupling.", "The remaining notes are on the crystal's structure and ground state.", "Without spin–orbit coupling, the gap in r²SCAN+rVV10 of a halide of Tl or Pb is typically about 10% too narrow.", "With spin–orbit coupling a gap in r²SCAN+rVV10 is usually too narrow, so it needn't be nearer the real one than the gap without."], "caution": "The crystal's structure or ground state is in some doubt; see the notes after the results.", "structure": {"cell": {"a": 4.148, "b": 19.91, "c": 15.441}, "sites": [["Tl", "4a", 0, 0.0758, 0], ["Ca", "4a", 0, 0.2314, 0.4214], ["In", "4a", 0, 0.3804, 0.1523], ["In", "4a", 0, 0.4585, 0.8389], ["Br", "4a", 0, -0.0097, 0.7002], ["Br", "4a", 0, 0.1006, 0.4983], ["Br", "4a", 0, 0.2318, 0.0452], ["Br", "4a", 0, 0.308, 0.8005], ["Br", "4a", 0, 0.3672, 0.3639]], "relaxed_in": "r²SCAN+rVV10", "starting_structure": "a calculated one from the Alexandria database"}, "values": {"mean_charges_e": {"Tl": 0.66, "Ca": 1.55, "In": 0.72, "Br": -0.73}, "charges_of_unlike_sites_e": {"Br1": -0.69, "Br2": -0.74, "Br3": -0.75, "Br4": -0.75, "Br5": -0.72}, "mean_basin_volumes_Å3": {"Tl": 34.7, "Ca": 13.7, "In": 31.7, "Br": 40.0}}, "ground_state": {"method": "r²SCAN+rVV10", "program": "our DFT code", "energy_above_hull_meV_per_atom": 79, "magnetic_order": "none"}, "notes_on_the_results": {"notes": ["The basins leave out 2% of the cell, where the density is under 0.001 electrons per bohr³.", "The remaining notes are on the crystal's structure and ground state.", "The crystal's relaxation moved far from the starting structure."]}, "run_times": {"this_property": ["Our DFT code, r²SCAN+rVV10 single point with Bader charges (18 atoms, 80 k-points): 32 s on 16 vCPUs (Intel Xeon)."]}}